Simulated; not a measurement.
{"material": "amorphous In₇₇Ge₁₅Al₈ oxide", "family": "amorphous oxide semiconductors", "design": {"base": "In", "second": "Al", "second_percent": 8, "third": "Ge", "third_percent": 15, "fourth": null, "fourth_percent": 0}, "nominal_atomic_percent": {"Al": 3.11, "Ge": 5.83, "In": 29.9, "O": 61.17}, "method": "One cell of this glass, which learned potentials quenched from the melt and DFT then relaxed. One cell's values scatter about the glass's. Springs kept the hot anions from pairing. So fast a quench leaves more disorder than a real glass has, and the composition may really crystallise or unmix. VASP then calculated the cells in r²SCAN+rVV10 at one k-point, without spin. A cell counts as relaxed if no force is over 0.15 eV/Å. A learned potential proposes how the ions follow a strain or a field, and directions in which it slides are pinned. That can leave one cell's modulus a fifth too high. The moduli are Voigt's averages, an upper bound. Neighbours are counted within 1.32 times the cation's usual distance to its three nearest anions, and their means are over the cations. The mean bond length averages each kind of bond's median. The formation energy is from the elements' crystals and molecules, whose runs had their own cutoff and k-meshes, with no correction. The electrons' responses are plain r²SCAN's. ε∞ is from our DFT code, by perturbation theory on a 3×3×3 mesh, with the cells as VASP had relaxed them. The ions' part of κ is VASP's, with Born charges from a finite field at one k-point. The spectrum is VASP's, of independent electrons on a 3×3×3 mesh, with the empty bands raised by HSE06's shift. Tauc's line is fitted where α is 30,000 to 200,000 per cm, and no gap is given where it ends well below the cells' lowest transitions. The index is at 633 nm, from our DFT code's ε∞, with that spectrum's dispersion.", "check_against_measurements": {"summary": "Against measurements on dense films and bulk glasses of oxides and oxynitrides, this method's mean error, and its root-mean-square error in a change, were: density 1% low and 5% (45 cases); Young's modulus 18% low and 21% (29 cases); index 1% high and 3% (34 cases); dielectric constant κ 3% low and 37% (76 cases); Tauc gap 13% low and 23% (31 cases, and 1 with no value). Over amorphous materials of all sorts, they were 1% high and 2% for 50 bond lengths, and 1% high and 13% for 53 coordination numbers. No formation energy or thermal conductivity was compared. Those cases had ε∞ from VASP's finite field at one k-point, so the index and κ with our DFT code's ε∞ haven't been compared with measurements.", "properties": {"density": {"bar": "met", "least_change_taken_as_resolved": "12%"}, "Young's modulus": {"bar": "missed, with an error in a change of 21% (23% among films), against a bar of 11% and 64% for predicting no change", "least_change_taken_as_resolved": "26%"}, "refractive index": {"bar": "missed, with an error in a change of 4.1% among films, against a bar of 3.5% and 19% for predicting no change", "least_change_taken_as_resolved": "7%"}, "dielectric constant κ": {"bar": "missed, with an error in a change of 37% (45% among films), against a bar of 15% and 90% for predicting no change", "least_change_taken_as_resolved": "57%"}, "mean bond length": {"bar": "missed, with an error in a change of 2.7% among films, against a bar of 2% and 22% for predicting no change", "least_change_taken_as_resolved": "4%"}, "mean coordination number": {"bar": "missed, with an error in a change of 13% (15% among films), against a bar of 10% and 69% for predicting no change", "least_change_taken_as_resolved": "17%"}}}, "atoms_in_the_cell": {"Al": 3, "Ge": 6, "In": 31, "O": 63}, "density_g_per_cm3": 6.263, "youngs_modulus_gpa": 92.549, "mean_coordination": 5.175, "mean_bond_length_angstrom": 2.075, "formation_energy_ev_per_atom": -1.883, "static_dielectric_constant": 14.145, "refractive_index": 2.097, "bulk_modulus_gpa": 97.213, "shear_modulus_gpa": 34.499, "electronic_dielectric_constant": 4.159, "hse06_gap_between_levels_at_gamma_ev": 2.184, "failures": [], "structure_from_the_learned_potential": {"cubic_cell_side_angstrom": 11.078, "positions_angstrom": {"Al": [[0.265, 5.766, 10.529], [2.049, 6.561, 1.884], [10.797, 6.34, 7.706]], "Ge": [[4.416, 4.634, 5.227], [3.616, 0.738, 3.712], [8.748, 5.966, 3.354], [2.484, 10.551, 8.727], [3.304, 5.128, 10.3], [9.783, 9.084, 4.367]], "In": [[3.565, 4.015, 2.362], [11.05, 3.692, 2.064], [4.451, 10.229, 6.476], [7.605, 8.579, 1.13], [0.976, 2.667, 9.674], [6.743, 10.352, 4.138], [2.244, 8.726, 4.019], [8.898, 0.775, 1.477], [0.364, 9.063, 7.051], [6.243, 5.076, 8.22], [5.656, 8.296, 9.263], [8.665, 2.293, 9.747], [10.911, 10.307, 10.172], [10.751, 8.282, 1.551], [4.28, 2.061, 8.999], [6.106, 3.168, 0.209], [0.899, 5.679, 4.655], [2.053, 2.249, 6.161], [2.917, 9.196, 0.512], [8.129, 10.606, 7.362], [5.39, 11.045, 0.715], [5.503, 7.451, 4.177], [8.72, 7.953, 9.183], [9.679, 3.527, 6.802], [7.869, 6.864, 6.205], [3.184, 6.939, 7.263], [7.084, 3.144, 3.404], [9.715, 1.269, 4.519], [1.534, 0.845, 1.636], [8.352, 5.404, 0.319], [6.7, 2.302, 6.446]], "O": [[6.353, 0.202, 6.124], [4.425, 5.591, 3.729], [1.621, 4.874, 9.802], [10.147, 6.244, 9.353], [3.335, 0.183, 0.674], [0.843, 10.0, 0.989], [2.246, 10.756, 3.353], [9.624, 7.598, 7.204], [5.439, 3.218, 7.764], [2.306, 7.034, 5.35], [0.014, 2.126, 5.838], [4.99, 9.07, 11.036], [6.935, 7.012, 8.146], [7.262, 4.295, 9.95], [8.987, 6.975, 1.875], [2.041, 9.157, 9.675], [6.783, 8.583, 5.551], [9.554, 9.668, 2.734], [5.559, 3.301, 4.926], [9.4, 7.38, 4.544], [7.862, 1.059, 3.333], [8.951, 10.417, 5.296], [2.448, 2.63, 8.141], [5.802, 1.402, 10.296], [10.628, 1.653, 2.64], [11.038, 5.115, 6.495], [10.319, 4.739, 0.443], [2.047, 10.295, 7.041], [0.805, 7.339, 3.08], [7.262, 5.964, 4.365], [4.885, 5.792, 6.457], [7.329, 7.145, 10.74], [8.002, 4.807, 7.018], [4.293, 8.585, 7.741], [10.278, 3.26, 8.823], [5.437, 3.223, 2.102], [7.983, 4.66, 2.284], [1.186, 7.283, 7.839], [8.075, 2.552, 0.67], [8.378, 2.779, 5.191], [5.173, 0.33, 3.042], [4.186, 6.101, 9.136], [9.967, 0.957, 10.77], [3.353, 5.625, 0.905], [7.337, 9.549, 8.899], [6.464, 8.709, 2.828], [2.814, 2.164, 3.021], [7.377, 10.592, 0.906], [3.618, 0.98, 5.475], [9.591, 8.81, 10.934], [3.107, 7.979, 2.17], [10.185, 4.898, 3.693], [4.2, 9.104, 4.736], [1.353, 0.589, 9.503], [1.675, 4.92, 2.72], [2.74, 4.077, 5.363], [0.318, 9.339, 4.999], [1.011, 6.969, 0.469], [8.226, 1.615, 7.795], [4.12, 0.063, 8.466], [4.103, 3.582, 10.485], [10.066, 10.029, 8.245], [1.276, 2.689, 0.676]]}}, "structure_relaxed_by_dft": {"cubic_cell_side_angstrom": 11.046, "positions_angstrom": {"Al": [[0.273, 5.755, 10.499], [2.039, 6.55, 1.894], [10.761, 6.279, 7.695]], "Ge": [[4.401, 4.619, 5.202], [3.614, 0.747, 3.73], [8.694, 5.951, 3.329], [2.487, 10.495, 8.679], [3.308, 5.126, 10.273], [9.75, 9.061, 4.356]], "In": [[3.551, 3.994, 2.331], [11.009, 3.68, 2.065], [4.495, 10.178, 6.465], [7.531, 8.552, 1.101], [0.986, 2.659, 9.655], [6.738, 10.328, 4.116], [2.226, 8.721, 4.026], [8.895, 0.741, 1.471], [0.367, 8.987, 7.033], [6.239, 5.068, 8.195], [5.641, 8.255, 9.257], [8.662, 2.311, 9.726], [10.891, 10.276, 10.132], [10.703, 8.269, 1.546], [4.278, 2.052, 8.987], [6.115, 3.16, 0.218], [0.889, 5.657, 4.646], [2.058, 2.245, 6.159], [2.901, 9.171, 0.524], [8.089, 10.593, 7.338], [5.366, 11.039, 0.735], [5.46, 7.434, 4.161], [8.702, 7.97, 9.13], [9.648, 3.483, 6.773], [7.834, 6.844, 6.173], [3.175, 6.9, 7.245], [7.072, 3.112, 3.372], [9.699, 1.239, 4.502], [1.524, 0.853, 1.654], [8.346, 5.418, 0.287], [6.693, 2.326, 6.423]], "O": [[6.353, 0.227, 6.106], [4.393, 5.573, 3.695], [1.625, 4.871, 9.77], [10.094, 6.228, 9.346], [3.31, 0.204, 0.65], [0.834, 9.978, 0.994], [2.238, 10.736, 3.358], [9.618, 7.547, 7.156], [5.419, 3.219, 7.743], [2.27, 7.037, 5.354], [0.024, 2.089, 5.825], [4.977, 9.043, 11.035], [6.936, 7.003, 8.108], [7.268, 4.273, 9.912], [8.945, 6.974, 1.852], [2.02, 9.116, 9.655], [6.745, 8.582, 5.551], [9.524, 9.672, 2.727], [5.542, 3.287, 4.899], [9.344, 7.361, 4.515], [7.849, 1.031, 3.321], [8.928, 10.382, 5.301], [2.463, 2.666, 8.13], [5.807, 1.395, 10.266], [10.611, 1.641, 2.634], [11.007, 5.068, 6.473], [10.3, 4.718, 0.438], [2.048, 10.215, 6.995], [0.782, 7.324, 3.078], [7.205, 5.952, 4.342], [4.89, 5.796, 6.417], [7.267, 7.125, 10.68], [7.97, 4.769, 6.97], [4.268, 8.554, 7.744], [10.268, 3.275, 8.794], [5.412, 3.174, 2.096], [7.922, 4.664, 2.245], [1.187, 7.212, 7.861], [8.078, 2.534, 0.697], [8.369, 2.767, 5.147], [5.165, 0.333, 3.034], [4.21, 6.084, 9.107], [9.963, 0.964, 10.728], [3.349, 5.634, 0.907], [7.289, 9.546, 8.875], [6.465, 8.67, 2.834], [2.797, 2.174, 3.048], [7.348, 10.566, 0.905], [3.629, 0.977, 5.495], [9.546, 8.8, 10.9], [3.099, 7.962, 2.191], [10.134, 4.885, 3.675], [4.186, 9.082, 4.725], [1.337, 0.584, 9.408], [1.664, 4.912, 2.716], [2.715, 4.094, 5.385], [0.317, 9.328, 4.986], [1.011, 6.961, 0.469], [8.231, 1.631, 7.768], [4.118, 0.061, 8.432], [4.103, 3.576, 10.483], [10.014, 9.949, 8.225], [1.302, 2.7, 0.684]]}}, "run_times": ["r²SCAN response to a field in our DFT code, 4 runs (98 to 103 atoms): 25 to 33 s each on one H100."]}